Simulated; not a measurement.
{"formula": "Ca6Mg3Zn", "space_group": "P2_1/m", "property": "orbital make-up of the electronic states", "method": {"name": "r²SCAN, with Löwdin's projections of the states", "program": "our DFT code", "known_error": "In our tests on 61 crystals, our DFT code and VASP agreed within 0.05 eV on a centre and 1 point on a share nine times in ten, but another choice of orbitals often changes a share by 10 to 60% of itself, and typically moves a centre by 0.1 eV, or by 0.3 for an early metal's d and 0.7 for a metal's p."}, "notes": ["Our DFT code projects the states on free atoms' orbitals, made orthogonal by Löwdin's method, and our own script averages over energy, so counts and shares are approximate.", "A shell's centre is the mean energy of the middle 80% of its filled states, over all its element's atoms, and its marks are the means around their 10% and 90% points. Its count includes its share of the bonds, so a formally empty shell has one too.", "In our tests against measurement (in arXiv:1505.05245 and arXiv:2007.11150), r²SCAN put the d states of Zn and Cd 1.6 to 3.2 eV too high.", "Energies are from the Fermi level, and states are counted down to −17 eV. A shell may have gaps between its marks, so its centre is a mean and needn't be a level. Weight in a distant band can pull a mark far out, and the centre too.", "Densities of states are of both spins, and are converged to about 5%, except beside narrow peaks and in dips. Those at the Fermi level are averaged over about 0.1 eV, so beside a steep edge they take in its tail.", "The empty d shell of Ca is projected on for the shares, and not for the counts.", "The d shell of Ca is wide enough to take in part of the neighbours' states, so its weight at the Fermi level can be too high."], "caution": "Some of these results are doubtful; see the notes after them.", "structure": {"cell": {"a": 9.577, "b": 5.646, "c": 12.761, "beta": 111.28}, "sites": [["Ca", "2e", 0.0089, 0.25, 0.4151], ["Ca", "2e", 0.267, 0.25, -0.0002], ["Ca", "2e", 0.3634, 0.25, 0.345], ["Ca", "2e", 0.3829, 0.25, 0.6479], ["Ca", "2e", 0.6468, 0.25, 0.1695], ["Ca", "2e", 0.821, 0.25, 0.8467], ["Mg", "2e", 0.0767, 0.25, 0.7257], ["Mg", "2e", 0.7395, 0.25, 0.5395], ["Mg", "2e", 0.9765, 0.25, 0.1362], ["Zn", "2e", 0.5399, 0.25, 0.9094]], "relaxed_in": "r²SCAN", "starting_structure": "a calculated one from the Alexandria database"}, "values": {"filled_shells": {"Zn 3d": {"electrons_per_atom": 10.0, "centre_eV": -7.11, "lower_mark_eV": -7.2, "upper_mark_eV": -7.1}}, "states_at_the_fermi_level_per_eV_per_atom": 0.78, "mean_states_per_eV_per_atom_in_ranges_from_the_fermi_level": {"−1.5 to 0 eV": 0.63, "−0.3 to 0 eV": 0.83, "0 to 0.3 eV": 0.85, "0 to 1.5 eV": 0.83}, "shares_at_the_fermi_level_percent": {"Ca 3d": 59, "the rest": 41}, "states_at_the_fermi_level_per_eV_per_atom_of_its_element": {"Ca 3d": 0.76, "Zn 3d": 0.005}}, "ground_state": {"method": "r²SCAN", "program": "our DFT code", "energy_above_hull_meV_per_atom": 40, "magnetic_order": "none"}, "notes_on_the_results": {"notes": ["Within 1.5 eV of the Fermi level the density of states, per eV and atom and averaged over about 0.1 eV, is highest (1.05) at +1.30 eV. Within 1.5 eV of the Fermi level it is lowest (0.41) at the lower end of that range.", "The rest of the states lies in shells that aren't named, such as most elements' outer s, or in no orbital, as between the atoms. At the Fermi level it is so large that the named shells are a poor description. Most metals' empty p shells aren't projected on, so their neighbours' counts and shares take in part of that weight."]}, "run_times": {"this_property": ["Our DFT code, r²SCAN single point with density of states, 2 runs (20 atoms, 84 k-points, 576-point k-mesh for the density of states): 80 s to 1.9 min each on 16 vCPUs (AMD EPYC).", "Of these, the runs added for the analysis of the shells (methods run: r²SCAN) used 21 vCPU-minutes.", "Of these, the runs added for the analysis of the Fermi level (methods run: r²SCAN) used 30 vCPU-minutes.", "A calculation may also rest on runs that weren't added for it."]}}